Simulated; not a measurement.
{"formula": "HfGeS4", "space_group": "Cmc2_1", "property": "lattice thermal conductivity", "of": {"temperature_K": 600}, "method": {"name": "the phonons' Boltzmann equation with three-phonon, four-phonon and isotope scattering, and wave-like tunnelling between branches, on forces from r²SCAN+rVV10", "program": "The DFT code, phono3py 4.13 and FourPhonon 1.3, with our own scripts for the force constants", "known_error": "In our test of r²SCAN+rVV10 near 300 K on 14 crystals of layers or chains, and none of molecules, it was typically a factor of 1.4 from the measured value, and mostly too high."}, "notes": ["The crystal is taken as perfectly ordered, and any mixing of its elements on one kind of site, as in a solid solution, would usually lower the conductivity, and greatly if their masses differ widely.", "The conductivity is a mean over directions, for the perfect lattice as it is at 0 K, whether or not that survives to this temperature.", "The force constants were fitted to the forces in 118 randomly displaced supercells, with Born charges found by perturbation theory with r²SCAN.", "Across weak bonds the value is the least sure: in three layered crystals, other random supercells moved it by 11 to 24%, and the ratio of the best direction to the worst by up to 37%.", "The strongest bonds set the cubic forces' share, which says little of a loosely held atom.", "The carriers' medians are weighted by the heat that each mode carries, and that of the free path needn't be the product of the other two. These medians follow whichever modes still carry the heat, so more scattering can raise them.", "The carriers' speed along a direction is only its part that way, and the figures that name no direction are of the mean.", "Branches are counted from the lowest at each wavevector.", "The phonons' mesh has 850 wavevectors, and a listed mode's share of the heat is that of all its equivalent wavevectors together. The modes nearest Γ also stand for the longer waves that the mesh misses, so their shares, and those of the lowest frequencies, depend on the mesh.", "Tunnelling between branches is in the conductivity, and is left out of the shares of the heat and of the medians.", "An element's sites are numbered in the order in which the structure lists them.", "Wavevectors q are in the reciprocal axes of the conventional cell.", "The values leave out spin–orbit coupling."], "caution": "The crystal's structure or ground state is in some doubt; see the notes after the results.", "structure": {"cell": {"a": 3.568, "b": 14.445, "c": 10.061}, "sites": [["Hf", "4a", 0, 0.1504, 0], ["Ge", "4a", 0, 0.2812, 0.2068], ["S", "4a", 0, 0.1166, 0.7383], ["S", "4a", 0, 0.2305, 0.4258], ["S", "4a", 0, 0.4076, 0.668], ["S", "4a", 0, 0.4793, 0.4879]], "relaxed_in": "r²SCAN+rVV10", "starting_structure": "a calculated one from the Open Quantum Materials Database"}, "values": {"conductivity_W_per_m_K": 4.8, "conductivity_by_axis_W_per_m_K": {"a": 11, "b": 0.82, "c": 2.5}, "isotopically_pure_conductivity_W_per_m_K": 4.9, "conductivity_in_100_nm_grains_W_per_m_K": 3.4, "conductivity_by_axis_within_one_100_nm_grain_W_per_m_K": {"a": 8.1, "b": 0.45, "c": 1.6}, "frequency_below_which_heat_is_carried_in_100_nm_grains_cm-1": {"50%": 66, "90%": 150}, "percent_of_heat_by_the_lowest_three_branches_in_100_nm_grains": 48, "lattice_thermal_diffusivity_mm2_per_s": 2.6, "isochoric_heat_capacity_MJ_per_m3_K": 1.86, "heat_carriers": {"median_free_path_nm": 26, "median_speed_km_per_s": 2.3, "median_lifetime_ps": 11, "percent_of_heat_capacity_that_carries_half_the_heat": 2.1}, "heat_carriers_along_the_best_direction": {"median_speed_km_per_s": 2.2, "median_lifetime_ps": 8.9, "percent_of_heat_capacity_that_carries_half_the_heat": 2.2}, "heat_carriers_along_the_worst_direction": {"median_speed_km_per_s": 1.3, "median_lifetime_ps": 37, "percent_of_heat_capacity_that_carries_half_the_heat": 0.09}, "frequency_below_which_heat_is_carried_cm-1": {"50%": 57, "90%": 130}, "percent_of_heat_by_frequency_cm-1": {"0 to 20": 12, "20 to 40": 24, "40 to 60": 19, "60 to 80": 15, "80 to 100": 11, "100 to 120": 8, "120 to 140": 4, "140 to 160": 2, "160 to 180": 1, "180 to 200": 1, "over 200": 4}, "percent_of_heat_by_branch": {"1": 16, "2": 18, "3": 25, "4": 8, "5": 8, "6": 6, "7 to 36": 19}, "modes_that_carry_the_most_heat": [{"branch": 3, "at": "q = (1/17, 1/5, 1/5)", "equivalent_wavevectors": 8, "frequency_cm-1": 39, "speed_km_per_s": 4.2, "lifetime_ps": 26, "percent_of_heat": 2.3}, {"branch": 3, "at": "q = (1/17, 1/5, 0)", "equivalent_wavevectors": 4, "frequency_cm-1": 31, "speed_km_per_s": 5.0, "lifetime_ps": 36, "percent_of_heat": 2.3}, {"branch": 3, "at": "q = (1/17, 0, 0)", "equivalent_wavevectors": 2, "frequency_cm-1": 29, "speed_km_per_s": 5.2, "lifetime_ps": 47, "percent_of_heat": 2.0}, {"branch": 3, "at": "q = (1/17, 0, 1/5)", "equivalent_wavevectors": 4, "frequency_cm-1": 37, "speed_km_per_s": 4.4, "lifetime_ps": 34, "percent_of_heat": 2.0}, {"branch": 2, "at": "q = (1/17, 0, 0)", "equivalent_wavevectors": 2, "frequency_cm-1": 14, "speed_km_per_s": 2.6, "lifetime_ps": 170, "percent_of_heat": 1.8}, {"branch": 3, "at": "q = (0, 1/5, 0)", "equivalent_wavevectors": 2, "frequency_cm-1": 12, "speed_km_per_s": 2.5, "lifetime_ps": 180, "percent_of_heat": 1.4}, {"branch": 2, "at": "q = (0, 0, 1/5)", "equivalent_wavevectors": 2, "frequency_cm-1": 17, "speed_km_per_s": 2.5, "lifetime_ps": 100, "percent_of_heat": 1.3}, {"branch": 2, "at": "q = (1/17, 1/5, 0)", "equivalent_wavevectors": 4, "frequency_cm-1": 16, "speed_km_per_s": 2.4, "lifetime_ps": 86, "percent_of_heat": 1.3}], "heat_capacity_weighted_anharmonic_linewidth_percent_of_frequency": 2.1, "cubic_forces_at_classical_thermal_displacements_percent_of_harmonic": 23, "four_phonon_percent_of_heat_carrying_phonons_scattering": 10, "tunnelling_percent_of_conductivity": 3}, "ground_state": {"method": "r²SCAN+rVV10", "program": "dft", "energy_above_hull_meV_per_atom": 84, "magnetic_order": "none"}, "notes_on_the_results": {"notes": ["The conductivity would be 14% higher without four-phonon scattering, and 8% lower in the relaxation-time approximation.", "Our own correction for the longest sound waves, which phono3py's mesh samples poorly, gives 8% of the conductivity.", "The grains' walls are taken to scatter every phonon. The conductivity in grains includes 0.12 W/(m K) of tunnelling, which was calculated again with the walls' scattering added to the modes' widths. The values by axis within one grain include tunnelling.", "By the fitted force constants, the lowest optical mode at Γ is 50 cm⁻¹, moving the atoms mostly along b, with 44% of its kinetic energy on S (19% on S3 and 11% on S4), 29% on Ge and 27% on Hf; and the lowest mode of the waves that double the cell, at q = (0, 0, 1/2), is 29 cm⁻¹, moving the atoms mostly along b, with 44% of its kinetic energy on Hf, 38% on S (12% on S3 and 11% on S4) and 18% on Ge. Under 40 cm⁻¹ the fit can be off by tens of cm⁻¹, and can hide a weak instability. A mode can be low because its atoms are heavy, so these shares needn't show which atom is held most loosely.", "A separate calculation of its harmonic spectrum, by frozen waves, found no imaginary mode at its own wavevectors.", "The remaining notes are on the crystal's structure and ground state.", "At its size, the gap in r²SCAN+rVV10 is typically 20 to 40% too narrow, by our tests, and can be under half the real one."]}, "run_times": {"this_property": ["Drawing of randomly displaced supercells: 1 s on 4 vCPUs (AMD EPYC).", "r²SCAN+rVV10 single point, 122 runs: from 5 s (36 atoms, 2×2×2 k-mesh) to 34 s (60 atoms, 18 k-points) on 16 vCPUs (AMD EPYC), summing to 28 min.", "r²SCAN DFPT permittivity and Born charges with their ground state (12 atoms, 120 k-points, further k-points of its own for the field's response): 41 s on 16 vCPUs (AMD EPYC).", "phono3py and FourPhonon, phonon Boltzmann transport with three-phonon scattering and randomly sampled four-phonon processes, after a fit of force constants to given forces (12 atoms, 850 three-phonon q-points): 5.2 min on 16 vCPUs (AMD EPYC).", "Together these used 9.1 vCPU-hours."]}}